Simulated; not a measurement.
{"formula": "Sc3MgIn4", "space_group": "I4/mmm", "property": "plasma frequency and Fermi velocity", "method": {"name": "r²SCAN", "program": "The DFT code and BoltzTraP2 26.3.1", "known_error": "In our tests on 28 metals, its plasma frequencies missed the measured ones by 13% in the median and were mostly too high, most of all in the magnets Fe and FeSn, at 1.7 and 2.6 times the measured."}, "notes": ["BoltzTraP2 interpolated the bands from 108 irreducible k-points. The sums over the Fermi surface are at 300 K, without spin–orbit coupling. The plasma frequency is Drude's, unscreened. All electrons are taken to have one mean free path λ, which isn't calculated. Correlations that make electrons heavier are left out.", "These are the figures of the magnetic order that is given, and can change much with that order.", "The remaining notes are on the crystal's structure and ground state.", "r²SCAN can give a metal moments that are too large, or that the real one lacks, and can choose the wrong order."], "caution": "The crystal's structure or ground state is in some doubt; see the notes after the results.", "structure": {"cell": {"a": 4.494, "c": 17.522}, "sites": [["Sc", "2a", 0, 0, 0], ["Sc", "4e", 0, 0, 0.2453], ["Mg", "2b", 0, 0, 0.5], ["In", "8g", 0, 0.5, 0.1241]], "relaxed_in": "r²SCAN", "starting_structure": "a calculated one from the Alexandria database"}, "values": {"plasma_frequency_eV": 4.03, "rms_fermi_velocity_1e5_m_per_s": 5.32, "resistivity_times_mean_free_path_1e-16_ohm_m2": 17.8, "lowest_plasma_frequency_eV": 3.61, "highest_plasma_frequency_eV": 4.22, "resistivity_times_mean_free_path_along_best_axis_1e-16_ohm_m2": 16.0, "resistivity_times_mean_free_path_along_worst_axis_1e-16_ohm_m2": 22.8, "spin_polarisation_of_current_percent": -17}, "ground_state": {"method": "r²SCAN", "program": "dft", "energy_above_hull_meV_per_atom": 23, "magnetic_order": "ferromagnetic", "kind_of_order_is_decided_in_this_method": false}, "notes_on_the_results": {"notes": ["The plasma frequency is 4.22 eV in the ab plane and 3.61 along c, with a root mean square of 4.03.", "The resistivity times λ is 16.0 × 10⁻¹⁶ Ω m² in the ab plane and 22.8 along c, with a harmonic mean of 17.8.", "The mean plasma frequency is 2.59 eV for the majority spin and 3.08 eV for the minority spin, which add in squares. In these sums the two spins have 0.27 and 0.22 states per eV and atom, with root-mean-square velocities of 4.63 and 6.06 × 10⁵ m/s. With one relaxation time, the current's spin polarisation is 17%, in favour of the minority spin.", "The remaining notes are on the crystal's structure and ground state.", "The magnetic order is undecided, since the lowest states are too close to rank with confidence."]}, "run_times": {"this_property": ["r²SCAN single point with band energies, 3 runs (8 atoms, 512 k-points, spin-polarised): from 11 s (bands at 60 k-points) to 33 s (bands at 320 k-points) on 16 vCPUs (AMD EPYC), summing to 58 s.", "BoltzTraP2, band interpolation and Boltzmann transport, 2 runs (8 atoms): 11 s (13 bands, 60 irreducible k-points) and 13 s (14 bands, 108 irreducible k-points) on 4 vCPUs (AMD EPYC).", "Together these used 17 vCPU-minutes."]}}